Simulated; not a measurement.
{"formula": "CrAl3", "space_group": "I4/mmm", "property": "magnetic moments under pressure", "method": {"name": "r²SCAN, from cells of slightly less and more volume with the shape and atoms relaxed, at 0 K", "program": "dft", "known_error": "In our tests of r²SCAN on three strongly magnetic metals, the net moment's fall with pressure was within 12% of the measured one in two of them, but three times too small in YFe₂, and in 29 crystals whose d ln m/d ln V was 1 or more, another meta-GGA found no magnetic order in half, and typically differed by a factor of two in the rest."}, "notes": ["The remaining notes are on the crystal's structure and ground state.", "r²SCAN can give a metal moments that are too large, or that the real one lacks, and can choose the wrong order."], "structure": {"cell": {"a": 3.822, "c": 8.05}, "sites": [["Cr", "2a", 0, 0, 0], ["Al", "2b", 0, 0, 0.5], ["Al", "4d", 0, 0.5, 0.25]], "relaxed_in": "r²SCAN", "starting_structure": "a calculated one from the Materials Project"}, "values": {"log_moment_slope_with_log_volume": 1.41, "hydrostatic_bulk_modulus_GPa": 101}, "ground_state": {"method": "r²SCAN", "program": "dft", "energy_above_hull_meV_per_atom": 0, "magnetic_order": "antiferromagnetic"}, "notes_on_the_results": {"notes": ["With 2% less and more volume (steps of 0.02 in ln V), and the shape and atoms relaxed, in the same magnetic order, the pressure changes by +2.12 and −1.93 GPa, which is a bulk modulus of 101 GPa. Each 1% of volume changes a by 0.35% and c by 0.29%.", "The integral of the spin density's size, which is 0.85 μB per atom, changes by −2.83% when squeezed and by +2.80% when stretched, so d ln m/d ln V is 1.41."]}, "run_times": {"this_property": ["r²SCAN relaxation in a fixed cell, 5 runs (8 atoms, 726 k-points, spin-polarised, 1 step): 7 to 8 s each on 16 vCPUs (AMD EPYC), summing to 39 s."]}}